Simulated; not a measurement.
{"formula": "ScTe", "space_group": "P6_3/mmc", "property": "electron–phonon coupling and superconductivity", "method": {"name": "Harmonic phonons and their coupling to the electrons by linear response in r²SCAN, without spin–orbit coupling, and then the isotropic Eliashberg equations, with an assumed μ* of 0.13, the conventional value (arXiv:cond-mat/9604124), which we take at the phonons' root mean square energy", "program": "dft", "known_error": "In our tests on 39 superconductors it gave 0.3 to 5.5 times the measured transition temperature, and typically 1.3 times, on 20 its λ was typically 1.5 times the value inferred from experiment, and a few metals that hardly superconduct, or don't, got transitions of up to 12 K."}, "notes": ["The mesh of phonons stands for a supercell 12 Å wide. The electrons' smearing of 0.4 eV, with which the phonons were calculated, can hide a weak charge-density wave. For the sums over the Fermi surface, the phonons and their coupling were interpolated onto a much denser mesh.", "Spin fluctuations are left out, and if they are strong here they would lower the transition, or remove it.", "A transition temperature of zero means that none was found down to 0.1 K.", "Our own script gets the gap at 0 K, which is Δ and not 2Δ, from the isotropic transition by Mitrović's fit, the coherence length from that gap, and the penetration depth from λ and the plasma energy, as means over directions for a crystal without defects.", "The remaining notes are on the crystal's structure and ground state.", "A real form can lie above another if it is made at high pressure or temperature. DFT can also misrank two forms, as r²SCAN puts rutile above anatase, and hcp Co above bcc."], "caution": "Some of these results are doubtful; see the notes after them.", "structure": {"cell": {"a": 4.132, "c": 13.735}, "sites": [["Sc", "4f", "1/3", "2/3", 0.6192], ["Te", "2a", 0, 0, 0], ["Te", "2c", "1/3", "2/3", 0.25]], "relaxed_in": "r²SCAN", "starting_structure": "a measured one from the Crystallography Open Database"}, "values": {"electron_phonon_coupling_lambda": 0.38, "lambda_by_the_element_that_moves": {"Sc": 0.19, "Te": 0.18}, "three_lowest_branches_share_of_lambda_percent": 23, "most_strongly_coupled_share_of_the_zone_that_gives_half_of_lambda_percent": 34, "superconducting_temperature_K": 0.14, "superconducting_temperature_at_other_mu_star_K": {"0.10": 0.38, "0.16": 0}, "superconducting_temperature_anisotropic_K": 0.26, "superconducting_temperature_by_mcmillans_formula_K": 0.17, "superconducting_temperature_by_allen_and_dynes_formula_K": 0.17, "superconducting_gap_meV": 0.021, "london_penetration_depth_nm": 100, "coherence_length_nm": 2000, "sommerfeld_coefficient_with_phonon_enhancement_mJ_per_K2_per_mol_of_formula_units": 4.4, "states_of_both_spins_at_fermi_level_per_eV_per_atom": 0.68, "plasma_energy_eV": 2.3, "root_mean_square_fermi_speed_1e6_m_per_s": 0.27, "coupling_weighted_logarithmic_mean_phonon_energy_meV": 13, "coupling_weighted_root_mean_square_phonon_energy_meV": 17, "lambda_times_mean_square_phonon_energy_meV2": 110, "phonon_energy_below_which_half_of_lambda_lies_meV": 15, "highest_phonon_energy_meV": 27}, "ground_state": {"method": "r²SCAN", "program": "dft", "energy_above_hull_meV_per_atom": 19, "magnetic_order": "none"}, "notes_on_the_results": {"notes": ["The density of states is averaged over much less than 0.1 eV, and a mean over that range differs from it.", "The anisotropic transition temperature is from equations that let the gap vary over the Fermi surface, and follow the density of states away from the Fermi level. At a quarter of that temperature, the middle 90% of the states at the Fermi level have gaps of 0.018 to 0.048 meV, a spread of 85% of their mean. With a transition under 1 K, that spread is unsure, and isn't among the values.", "With an eighth of the points on the mesh for the Fermi surface, λ comes out within 1%, and the transition within 0.1 K. The density of states on the mesh for the Fermi surface is 5% above the converged one, so λ is probably about as much too high. The figure that is given for the states at the Fermi level is the converged one, and not the mesh's. The phonons' own mesh wasn't refined. The phonons were calculated directly at none of the wavevectors that would double the primitive cell, so an instability there could be missed.", "The remaining notes are on the crystal's structure and ground state.", "The crystal lies 19 meV per atom above another structure of this formula, one from the Materials Project in space group P6_3/mmc too but with its atoms arranged differently."]}, "run_times": {"this_property": ["r²SCAN single point, 2 runs (8 atoms): 7 s (72 k-points) and 7 s (576 k-points) on 4 vCPUs.", "r²SCAN relaxation (8 atoms, 243 k-points, 3 steps): 9 s on 4 vCPUs (Intel Xeon 6975P-C).", "r²SCAN DFPT electron–phonon coupling with its ground state, Boltzmann resistivity and Eliashberg equations (8 atoms, 243 k-points, 9-point q-mesh, 4,608-point fine k- and q-mesh): 21 min on 60 vCPUs (Intel Xeon).", "Together these used 21 vCPU-hours."]}}